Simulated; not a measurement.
{"series": "A radical breaks one of a surface atom's bonds (the etchant: X; the surface: Si(100)-(2×1), with one X on each dimer atom; the site: 1; the bond: to *Si (a back bond); the atom's end groups: X; the atom's bonds to the solid: 3; the atom that the radical attacks: the reacting one; the strain, in %: -2)", "what_changes": "the halogen X", "about": "These values are gathered from the members' own records, and the series may have further members that aren't given here. A pair of members is compared in the methods that have both. The methods disagree on it if two put it in opposite orders, each by more than any stated margin, and it's otherwise too close to tell if one is within that margin. Signs are counted likewise. A percentage is null where the mean size is within the margin. Agreement between methods doesn't show that they're right.", "quantities": [{"quantity": "the reaction energy, in eV", "methods_and_checks": [{"for": ["F"], "about": "Plane-wave PAW DFT on slabs in the DFT code, with no zero-point terms. A learned potential proposed the structures, r²SCAN+rVV10 converged them, and any other method is a single point on those. For five abstractions of H from silanes and germane by H or Br atoms in the gas, whose measured activation energies are 0.03 to 0.22 eV, r²SCAN+rVV10 and HSE06-D3(BJ) gave no barrier, and CCSD(T) on r²SCAN+rVV10's paths was 67% too low, so all missed our mark. The highest step of one atom's removal didn't predict the measured activation energies of eight whole etches of Si and SiO₂, and missed our mark. Three of those, all by halogens or their atoms, had a stage for which no path to a stable product was found, and the other five were off by 0.8 eV on average (about 80%). RPBE has no dispersion term, so can put a state that dispersion binds, as it does a large adsorbed molecule, far too high. The methods' agreement is therefore also counted without it. A value “on a cluster” is a hybrid's on the slab, corrected to the named method on a cluster that is cut from it, and so isn't independent of that hybrid's."}, {"for": ["Cl"], "about": "Plane-wave PAW DFT on slabs in the DFT code, with no zero-point terms. A learned potential proposed the structures, r²SCAN+rVV10 converged them, and any other method is a single point on those. For five abstractions of H from silanes and germane by H or Br atoms in the gas, whose measured activation energies are 0.03 to 0.22 eV, r²SCAN+rVV10 and HSE06-D3(BJ) gave no barrier, and CCSD(T) on r²SCAN+rVV10's paths was 67% too low, so all missed our mark. The highest step of one atom's removal didn't predict the measured activation energies of eight whole etches of Si and SiO₂, and missed our mark. Three of those, all by halogens or their atoms, had a stage for which no path to a stable product was found, and the other five were off by 0.8 eV on average (about 80%). RPBE has no dispersion term, so can put a state that dispersion binds, as it does a large adsorbed molecule, far too high. The methods' agreement is therefore also counted without it."}], "members": [{"member": "F", "note": "Its own record lists a doubt. One of its states has partly filled levels, and so no true spin state. It's to the lowest product found. The path's own is -3.74 eV in r²SCAN+rVV10. r²SCAN+rVV10 chose that product, and in rev-vdW-DF2 and RPBE the record's other one is lower.", "r²SCAN+rVV10": -3.76, "CCSD(T) on a cluster": -3.5, "HSE06-D3(BJ)": -3.47, "rev-vdW-DF2": -3.92, "RPBE": -3.38, "ωB97M-V on a cluster": -3.57}, {"member": "Cl", "note": "Its own record lists a doubt. One of its states has partly filled levels, and so no true spin state.", "r²SCAN+rVV10": -1.36, "HSE06-D3(BJ)": -1.22, "rev-vdW-DF2": -1.41, "RPBE": -0.61}], "agreement": {"margin": 0.03, "all methods but CCSD(T) on a cluster and RPBE and ωB97M-V on a cluster": {"on_each_member's_sign": {"agree": 2, "disagree": 0}, "on_each_pair's_order": {"agree": 1, "disagree": 0}}, "all methods": {"on_each_member's_sign": {"agree": 2, "disagree": 0}, "on_each_pair's_order": {"agree": 1, "disagree": 0}}, "HSE06-D3(BJ) against r²SCAN+rVV10": {"on_each_member's_sign": {"agree": 2, "disagree": 0}, "on_each_pair's_order": {"agree": 1, "disagree": 0}, "mean_difference": 0.215, "mean_absolute_difference_as_percent_of_the_mean_size": 8.4, "mean_absolute_difference_in_changes_between_members_as_percent_of_their_mean_size": 6.2}, "rev-vdW-DF2 against r²SCAN+rVV10": {"on_each_member's_sign": {"agree": 2, "disagree": 0}, "on_each_pair's_order": {"agree": 1, "disagree": 0}, "mean_difference": -0.105, "mean_absolute_difference_as_percent_of_the_mean_size": 4.1, "mean_absolute_difference_in_changes_between_members_as_percent_of_their_mean_size": 4.6}, "RPBE against r²SCAN+rVV10": {"on_each_member's_sign": {"agree": 2, "disagree": 0}, "on_each_pair's_order": {"agree": 1, "disagree": 0}, "mean_difference": 0.565, "mean_absolute_difference_as_percent_of_the_mean_size": 22.1, "mean_absolute_difference_in_changes_between_members_as_percent_of_their_mean_size": 15.4}}}]}